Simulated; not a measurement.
{"formula": "BaCaCuGa", "space_group": "R3m", "property": "electric field gradients and quadrupole couplings", "method": {"name": "r²SCAN+rVV10", "program": "dft", "known_error": "In our tests on 74 crystals, 83 quadrupole couplings of various elements lay typically 10% from the measured ones, and within 25% four times in five, though small ones can be far off."}, "notes": ["The gradients are for atoms at rest. Vzz is the tensor's principal value of largest size. A coupling is the size of eQVzz/h, for the isotope's tabulated quadrupole moment Q (Stone, IAEA, INDC(NDS)-0833, 2021)."], "caution": "Some of these results are doubtful; see the notes after them.", "values": {"sites": {"Ba": {"Vzz_1e21_V_per_m2": -5.41, "asymmetry": 0.0, "isotope": "137Ba", "quadrupole_coupling_size_MHz": 30.9, "highest_NQR_line_MHz": 15.4}, "Ca": {"Vzz_1e21_V_per_m2": 1.52, "asymmetry": 0.0, "isotope": "43Ca", "quadrupole_coupling_size_MHz": 1.5, "highest_NQR_line_MHz": 0.322}, "Cu": {"Vzz_1e21_V_per_m2": 6.29, "asymmetry": 0.0, "Vzz_axis": "along c", "isotope": "63Cu", "quadrupole_coupling_size_MHz": 33.5, "highest_NQR_line_MHz": 16.7}, "Ga": {"Vzz_1e21_V_per_m2": 6.19, "asymmetry": 0.0, "isotope": "69Ga", "quadrupole_coupling_size_MHz": 25.6, "highest_NQR_line_MHz": 12.8}}}, "structure": {"cell": {"a": 4.371, "c": 23.185}, "sites": [["Ba", "3a", 0, 0, 0], ["Ca", "3a", 0, 0, 0.1706], ["Cu", "3a", 0, 0, 0.7631], ["Ga", "3a", 0, 0, 0.4295]], "relaxed_in": "r²SCAN+rVV10", "starting_structure": "a calculated one from the Alexandria database"}, "ground_state": {"method": "r²SCAN+rVV10", "program": "dft", "energy_above_hull_meV_per_atom": 61, "magnetic_order": "none"}, "notes_on_the_results": {"notes": ["By Löwdin's projections, Cu's d orbitals hold 9.72 electrons, and dxy + dx²−y² − (dxz + dyz)/2 − dz² is −0.04, with z along the axis of Vzz. These counts move charge from anions to cations, so they compare only between sites with like neighbours, and to about 0.03 electron. A positive imbalance makes Vzz more positive, but uneven p orbitals, which aren't counted, often outweigh it.", "At Ba, Ca and Ga, a coarser mesh of k-points may change the gradient by up to a quarter, or by 0.04 × 10²¹ V/m² where it is small."]}, "run_times": {"this_property": ["r²SCAN+rVV10 single point with electric field gradients, 2 runs (4 atoms): 18 s (4,000 k-points) and 33 s (8,788 k-points) on 16 vCPUs (AMD EPYC).", "r²SCAN+rVV10 single point (4 atoms, 1,728 k-points): 44 s on 4 vCPUs (AMD EPYC).", "Together these used 17 vCPU-minutes."]}}